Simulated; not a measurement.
{"formula": "Na2HgMnI6", "space_group": "R3", "property": "Bader charges", "method": {"name": "r²SCAN+U+rVV10 (U = 1.7 eV on Mn), with Bader's analysis of the density", "program": "our DFT code", "known_error": "In our tests on over 100 crystals, our DFT code's and VASP's mean charges of an element differed by 0.01 e in the median, and by about 0.3 e at most, in perchlorates, where our DFT code's match a calculation with all the electrons."}, "notes": ["A Bader charge is not an oxidation state: in a salt it's usually smaller, and in an alloy it also counts how the atoms share the space.", "Our own script averages the atoms' charges, and gives any maximum of the density on a bond between two like atoms of a non-metal or metalloid to those atoms.", "The values leave out spin–orbit coupling.", "The remaining notes are on the crystal's structure and ground state.", "In our tests on five chlorides and bromides, the gap in r²SCAN with a U was up to 1.5 eV too narrow.", "With spin–orbit coupling a gap in r²SCAN+U+rVV10 is usually too narrow, so it needn't be nearer the real one than the gap without.", "r²SCAN+U+rVV10 can choose the wrong magnetic order, or give one to a crystal that really has none."], "caution": "The crystal's structure or ground state is in some doubt; see the notes after the results.", "values": {"mean_charges_e": {"Na": 0.86, "Hg": 0.54, "Mn": 1.22, "I": -0.58}, "mean_basin_volumes_Å3": {"Na": 9.7, "Hg": 23.1, "Mn": 13.9, "I": 49.4}}, "structure": {"cell": {"a": 7.498, "c": 22.037}, "sites": [["Na", "3a", 0, 0, 0], ["Na", "3a", 0, 0, 0.4952], ["Hg", "3a", 0, 0, 0.1662], ["Mn", "3a", 0, 0, 0.8282], ["I", "9b", 0.0073, 0.6849, 0.9076], ["I", "9b", 0.0104, 0.354, 0.4182]], "relaxed_in": "r²SCAN+U+rVV10 (U = 1.7 eV on Mn)", "starting_structure": "a calculated one from the Alexandria database"}, "ground_state": {"method": "r²SCAN+U+rVV10", "program": "our DFT code", "energy_above_hull_meV_per_atom": 46, "magnetic_order": "antiferromagnetic"}, "notes_on_the_results": {"notes": ["The remaining notes are on the crystal's structure and ground state.", "The spins lie 7.5 Å or more apart and hardly couple, so they would be paramagnetic at all but the lowest temperatures.", "The ground state's band edges weren't searched for again with spin–orbit coupling, so its gap with that may be too wide."]}, "run_times": {"this_property": ["Our DFT code, r²SCAN+U+rVV10 single point with Bader charges (20 atoms, 64 k-points, spin-polarised): 2.7 min on 16 vCPUs (Intel Xeon)."]}}